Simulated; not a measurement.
{"formula": "Ba2Ta2O7", "space_group": "Imma", "property": "phonon spectrum", "method": {"name": "harmonic phonons by finite displacements in r²SCAN", "program": "Our DFT code for the forces and phonopy 4.13 for the interpolation, with our own scripts for the force constants and sums", "known_error": "In our tests of r²SCAN, 11 of 136 crystals with a measured structure had an imaginary mode, and in 7 crystals whose lowest mode was at 20i to 73i cm⁻¹, VASP's lay within 9 cm⁻¹ of it."}, "notes": ["The force constants are from frozen waves at 5 distinct wavevectors, on a superlattice that is at least 15 Å across.", "The LO–TO splitting is from Born charges and ε∞ found by perturbation theory in our DFT code with r²SCAN.", "The zone's boundary is listed only where a wave doubles the cell.", "The dispersion's lines are in the reciprocal axes of the conventional cell, and run from Γ up to the wave that doubles the primitive cell. A point with * is interpolated, which is least sure for the lowest branches, and can make a real mode imaginary. At ζ = 0 the longitudinal modes have their shift for that direction. A mode with * that lies below the lowest calculated one may be the interpolation's own error.", "A negative frequency is an imaginary one.", "Wavevectors q are in the reciprocal axes of the conventional cell. After ≡ comes the shortest equivalent one.", "The values leave out spin–orbit coupling.", "The remaining notes are on the crystal's structure and ground state.", "In a wide-gap oxide of Ti, V, Nb, Ta, Mo or W, the gap in r²SCAN is typically 0 to 15% below the measured edge of absorption, by our tests.", "With spin–orbit coupling a gap in r²SCAN is usually too narrow, so it needn't be nearer the real one than the gap without."], "caution": "Some of these results are doubtful; see the notes after them.", "values": {"has_imaginary_modes": true, "most_imaginary_frequency_cm-1": -37, "most_imaginary_at": "q = (0, 0, 1) ≡ (0, 1, 0)", "highest_frequency_cm-1": 847, "optical_frequencies_at_gamma_cm-1": [-37, -13, 12, 16, 18, 37, 37, 67, 70, 80, 85, 88, 93, 95, 146, 149, 151, 177, 180, 185, 189, 196, 201, 225, 240, 246, 260, 263, 284, 288, 289, 291, 300, 317, 318, 323, 324, 339, 343, 351, 354, 358, 380, 387, 396, 453, 455, 462, 465, 470, 473, 481, 496, 508, 510, 531, 564, 580, 610, 696, 815, 825, 847], "frequencies_at_zone_boundary_cm-1": {"q = (0, 0, 1) ≡ (0, 1, 0)": [-37, 29, 41, 59, 67, 74, 75, 81, 83, 90, 104, 119, 120, 120, 144, 150, 152, 152, 154, 160, 166, 169, 192, 212, 222, 223, 228, 240, 246, 250, 267, 277, 277, 280, 288, 318, 322, 330, 332, 356, 358, 368, 375, 380, 387, 388, 401, 410, 424, 438, 442, 451, 452, 497, 524, 540, 554, 565, 573, 591, 599, 603, 786, 812, 812, 823], "q = (0, 1/2, 1/2)": [-28, 17, 28, 32, 41, 68, 70, 71, 76, 80, 83, 85, 88, 104, 126, 144, 154, 156, 158, 166, 167, 170, 178, 192, 208, 221, 230, 246, 250, 253, 270, 279, 286, 301, 301, 304, 310, 320, 327, 332, 339, 341, 344, 358, 383, 404, 411, 420, 424, 430, 445, 454, 471, 487, 517, 546, 559, 562, 571, 572, 577, 652, 745, 818, 823, 835], "q = (1/2, 1/2, 0)": [21, 21, 34, 34, 64, 64, 69, 69, 85, 85, 103, 103, 112, 112, 132, 132, 144, 144, 161, 161, 170, 170, 191, 191, 220, 220, 229, 229, 254, 254, 269, 269, 289, 289, 314, 314, 325, 325, 328, 328, 343, 343, 377, 377, 384, 384, 418, 418, 436, 436, 455, 455, 477, 477, 515, 515, 549, 549, 564, 564, 619, 619, 777, 777, 833, 833], "q = (1/2, 0, 1/2)": [29, 32, 33, 36, 50, 71, 72, 73, 86, 98, 98, 107, 125, 129, 131, 140, 145, 150, 154, 160, 165, 179, 184, 189, 214, 218, 236, 244, 249, 250, 267, 276, 282, 284, 286, 302, 304, 321, 330, 333, 343, 367, 370, 387, 394, 407, 416, 420, 423, 425, 426, 444, 478, 478, 547, 549, 554, 562, 568, 583, 583, 617, 756, 809, 811, 842]}, "dispersion_cm-1": {"(ζ, 0, 0)": {"ζ = 0": [-28, 0, 0, 0, 12, 16, 18, 35, 37, 67, 70, 76, 80, 85, 93, 95, 97, 146, 151, 176, 177, 180, 185, 189, 196, 225, 240, 246, 257, 260, 284, 288, 289, 291, 300, 312, 318, 323, 324, 339, 343, 351, 354, 358, 380, 387, 396, 445, 453, 455, 462, 465, 470, 481, 496, 508, 510, 521, 564, 580, 610, 665, 696, 815, 825, 847], "ζ = 1/2*": [22, 28, 59, 59, 62, 76, 82, 84, 85, 96, 97, 104, 108, 109, 111, 130, 132, 143, 154, 171, 173, 177, 181, 207, 208, 217, 234, 248, 255, 267, 269, 280, 286, 288, 289, 303, 307, 311, 330, 336, 346, 363, 370, 382, 388, 392, 410, 425, 430, 442, 455, 458, 470, 476, 509, 541, 545, 549, 563, 569, 603, 631, 753, 808, 811, 843], "ζ = 1": [-37, 29, 41, 59, 67, 74, 75, 81, 83, 90, 104, 119, 120, 120, 144, 150, 152, 152, 154, 160, 166, 169, 192, 212, 222, 223, 228, 240, 246, 250, 267, 277, 277, 280, 288, 318, 322, 330, 332, 356, 358, 368, 375, 380, 387, 388, 401, 410, 424, 438, 442, 451, 452, 497, 524, 540, 554, 565, 573, 591, 599, 603, 786, 812, 812, 823]}, "(0, ζ, 0)": {"ζ = 0": [-37, -13, 0, 0, 0, 12, 18, 37, 37, 61, 70, 74, 80, 85, 88, 93, 95, 149, 151, 176, 180, 185, 189, 196, 201, 211, 225, 240, 260, 263, 284, 286, 288, 291, 300, 317, 318, 323, 324, 339, 343, 351, 354, 358, 380, 387, 396, 424, 453, 455, 464, 465, 470, 473, 481, 496, 510, 531, 564, 580, 610, 696, 715, 815, 825, 847], "ζ = 1/2*": [-38, 20, 28, 53, 54, 70, 72, 72, 74, 81, 86, 88, 100, 102, 104, 108, 117, 145, 151, 175, 176, 179, 195, 205, 214, 220, 237, 248, 250, 258, 258, 274, 288, 299, 300, 313, 316, 320, 329, 333, 345, 361, 367, 372, 376, 380, 404, 430, 438, 440, 455, 458, 462, 490, 513, 513, 516, 538, 563, 579, 607, 661, 745, 814, 824, 838], "ζ = 7/12*": [-38, 22, 31, 56, 60, 71, 73, 75, 75, 88, 89, 94, 107, 109, 112, 114, 126, 145, 152, 174, 174, 177, 200, 203, 215, 226, 239, 243, 244, 254, 254, 284, 292, 293, 296, 312, 317, 323, 330, 333, 349, 363, 365, 374, 375, 385, 405, 432, 432, 436, 451, 456, 460, 492, 518, 518, 527, 541, 563, 579, 605, 653, 753, 814, 823, 834], "ζ = 1": [-37, 29, 41, 59, 67, 74, 75, 81, 83, 90, 104, 119, 120, 120, 144, 150, 152, 152, 154, 160, 166, 169, 192, 212, 222, 223, 228, 240, 246, 250, 267, 277, 277, 280, 288, 318, 322, 330, 332, 356, 358, 368, 375, 380, 387, 388, 401, 410, 424, 438, 442, 451, 452, 497, 524, 540, 554, 565, 573, 591, 599, 603, 786, 812, 812, 823]}, "(0, 0, ζ)": {"ζ = 0": [-37, -13, 0, 0, 0, 16, 17, 37, 37, 67, 69, 70, 85, 88, 93, 95, 113, 146, 149, 177, 178, 180, 185, 192, 196, 201, 225, 240, 246, 263, 284, 288, 289, 291, 300, 308, 317, 318, 323, 324, 339, 343, 351, 358, 379, 380, 396, 418, 453, 455, 462, 465, 470, 473, 493, 508, 510, 531, 564, 580, 610, 696, 716, 815, 825, 847], "ζ = 1/2*": [-23, 24, 37, 58, 59, 67, 74, 74, 76, 85, 85, 89, 107, 110, 114, 118, 139, 156, 158, 169, 180, 180, 186, 193, 217, 224, 234, 243, 251, 254, 265, 271, 281, 288, 294, 302, 315, 327, 329, 336, 342, 344, 356, 364, 382, 397, 403, 418, 421, 438, 446, 452, 475, 498, 517, 546, 550, 564, 570, 577, 582, 646, 740, 812, 824, 840], "ζ = 1": [-37, 29, 41, 59, 67, 74, 75, 81, 83, 90, 104, 119, 120, 120, 144, 150, 152, 152, 154, 160, 166, 169, 192, 212, 222, 223, 228, 240, 246, 250, 267, 277, 277, 280, 288, 318, 322, 330, 332, 356, 358, 368, 375, 380, 387, 388, 401, 410, 424, 438, 442, 451, 452, 497, 524, 540, 554, 565, 573, 591, 599, 603, 786, 812, 812, 823]}}, "density_of_states": {"bin_width_cm-1": 50, "percent_of_modes": [5, 13, 8, 9, 7, 10, 9, 7, 8, 4, 4, 6, 2, 0, 1, 1, 4], "percent_imaginary": 0.3}, "mean_frequency_cm-1": null, "zero_point_energy_meV_per_atom": null, "vibrational_entropy_J_per_K_mol_atoms": null, "isochoric_heat_capacity_J_per_K_mol_atoms": null}, "structure": {"cell": {"a": 7.647, "b": 10.698, "c": 7.971}, "sites": [["Ba", "4a", 0, 0, 0], ["Ba", "4c", 0.25, 0.25, 0.25], ["Ta", "4b", 0, 0, 0.5], ["Ta", "4d", 0.25, 0.25, 0.75], ["O", "4e", 0, 0.25, 0.8358], ["O", "8h", 0, 0.0906, 0.2901], ["O", "16j", 0.1895, 0.1187, 0.5821]], "relaxed_in": "r²SCAN", "starting_structure": "a calculated one from the Materials Project"}, "ground_state": {"method": "r²SCAN", "program": "our DFT code", "energy_above_hull_meV_per_atom": 52, "magnetic_order": "none"}, "notes_on_the_results": {"notes": ["There are imaginary modes at 3 of the 5 wavevectors that were calculated. The lowest calculated mode is 37i cm⁻¹ at the zone-boundary point q = (0, 0, 1) ≡ (0, 1, 0). It has 69% of its kinetic energy on Ta and 27% on Ba. Ta moves furthest. So the crystal would distort at 0 K, unless zero-point motion prevents it. Heat can make such a structure stable, which harmonic phonons can't show.", "The optical frequencies at Γ are without the shift of the longitudinal modes, which takes none above the highest.", "The sums over the modes don't count as values, since they need every mode to be real. With every imaginary mode, which is 0.3% of all, taken as a real one of the same size, the sums over the zone give a mean frequency of 311 cm⁻¹, a zero-point energy of 57.8 meV per atom, and at 298 K an entropy of 24.8 and a heat capacity of 20.1 J/(K·mol of atoms).", "The remaining notes are on the crystal's structure and ground state.", "Another structure of this formula, one from the Materials Project in space group Cmcm, lies 38 meV per atom below the crystal."]}, "run_times": {"this_property": ["Our DFT code, r²SCAN single point (22 atoms, 4×4×4 k-mesh): 26 s on 4 vCPUs (AMD EPYC).", "Our DFT code, r²SCAN single point, 93 runs: from 12 s (22 atoms, 4×4×4 k-mesh) to 51 s (44 atoms, 32 k-points) on 16 vCPUs (AMD EPYC), summing to 41 min.", "Our DFT code, r²SCAN DFPT permittivity and Born charges with their ground state (22 atoms, 3×3×3 k-mesh, further k-points of its own for the field's response): 26 s on 16 vCPUs (AMD EPYC).", "phonopy, phonon spectrum and thermal properties from given force constants (22 atoms): 22 s on 4 vCPUs (Intel Xeon).", "phonopy, phonon density of states from given force constants (22 atoms): 8 s on 4 vCPUs (Intel Xeon).", "phonopy, phonon dispersion from given force constants (22 atoms): 2 s on 4 vCPUs (Intel Xeon).", "Together these used 11 vCPU-hours."]}}